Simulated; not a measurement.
{"formula": "La3Mg7Al4", "space_group": "C2/m", "property": "optical response and colour of a metal", "method": {"name": "r²SCAN", "program": "dft", "known_error": "In our tests on 21 metals, its reflectance near 633 nm missed the measured one by 4 percentage points in the median, but by 19 to 28 in copper, TiN and AuAl₂, and in an earlier test by 38 in VN."}, "notes": ["The spectrum is that of independent particles, without local fields or spin–orbit coupling. The free electrons' damping isn't calculated, but taken as 0.1 eV. The transitions between bands are smeared by 0.1 eV, and their lifetimes, which would smooth peaks and dips, are left out.", "A reflectance is a flat surface's at normal incidence, and the colour is that of its mirror reflection in daylight. They and ε are means over polarisations. The film is free-standing and has that mean ε, and the sunlight is AM1.5G. The sphere is far smaller than the wavelength, and a value for a range is a mean over photon energy.", "r²SCAN misplaces the f levels of La, so the transitions from or to them are unreliable.", "The lowest plasmon is taken as the first energy at which ε₁ rises through zero with an ε₂ under 2, or under 5 if that zero is sharp. The strongest peak of energy loss can lie far higher. Over 8 eV ε₁ often grazes zero, so the plasmon can be many eV wide, and another zero could have counted. Its energy hasn't been tested against measurement."], "structure": {"cell": {"a": 17.457, "b": 4.724, "c": 10.418, "beta": 125.8}, "sites": [["La", "2a", 0, 0, 0], ["La", "4i", 0.2971, 0, 0.2878], ["Mg", "2c", 0, 0, 0.5], ["Mg", "4i", 0.1591, 0, 0.4276], ["Mg", "4i", 0.3298, 0, 0.9825], ["Mg", "4i", 0.4955, 0, 0.6946], ["Al", "4i", 0.1273, 0, 0.843], ["Al", "4i", 0.3479, 0, 0.7326]], "relaxed_in": "r²SCAN", "starting_structure": "a calculated one from the Alexandria database"}, "values": {"unscreened_plasma_energy_of_free_electrons_eV": 2.42, "least_unscreened_plasma_energy_over_polarisations_eV": 2.05, "polarisation_of_plasmon_and_onset": "in the direction in which the crystal conducts best", "lowest_plasmon_eV": 11.72, "interband_onset_eV": null, "reflectance_percent": {"450 nm": 61, "550 nm": 60, "633 nm": 60, "650 nm": 61}, "permittivity_at_633_nm": {"ε1": -5.7, "ε2": 22}, "interband_ε2": {"0.5 eV": 73, "0.75 eV": 45, "1 eV": 45, "1.25 eV": 37, "1.5 eV": 29, "2 eV": 21, "3 eV": 9.5, "5 eV": 4.8}, "plasmonic_quality_−ε1/ε2_at_633_nm": 0.26, "colour_CIELAB": {"L*": 82, "a*": -1, "b*": 0, "C*": 1}, "sunlight_absorbed_by_an_opaque_piece_percent": 38, "daylight_through_a_10_nm_film_percent": 21, "width_of_hyperbolic_range_eV": 0.0, "absorption_of_a_small_sphere_in_water_um2_per_um3": {"400 to 700 nm": 17, "700 to 1350 nm": 4.4}, "mean_interband_ε2_from_800_to_2500_nm": 43}, "ground_state": {"method": "r²SCAN", "program": "dft", "energy_above_hull_meV_per_atom": 44, "magnetic_order": "none"}, "notes_on_the_results": {"notes": ["The free electrons' plasma energy is 2.42 eV (2.7 along b, 2.4 nearly perpendicular to the ab plane and 2.1 at 5° from a). The plasmon is given for light polarised in the direction in which the crystal conducts best. That polarisation's ε₁ first rises through zero at 0.86 eV, but with an ε₂ of 36 that is too damped to count as a plasmon. The lowest zero that is sharp, or has little loss, is the plasmon at 11.72 eV.", "For light polarised in the direction in which the crystal conducts best, the ε₂ of the transitions between bands is already over 1 at 0.3 eV, the lowest energy that is looked at, so no onset is given. A clear window, in which it stays under 1 just above the plasmon, is looked for only where the plasmon lies under 5 eV.", "At 633 nm, depending on the polarisation, the reflectance runs from 57 to 63%, a contrast of 6 points.", "The absorption of a small sphere of it in water has no strong, clear peak between 0.5 and 5 eV, but rises to 103 μm² per μm³ by 5 eV. The sphere's plasmon needs ε₁ near −3.5 and a small ε₂.", "From 0.3 eV, the lowest energy that is looked at, to 0.86 eV, ε₁ is negative for one polarisation and positive for another, and that is the widest of several such stretches. But to count as hyperbolic it has to be larger in size than ε₂ in both, and no such range is 0.05 eV wide. Within that stretch it comes nearest at 0.60 eV, where ε is −18 + 57i along b and 20 + 58i at 4° from a."]}, "run_times": {"this_property": ["r²SCAN single point with independent-particle optics (14 atoms, 189 k-points, 192 bands, k·p interpolation between the k-points): 68 s on 16 vCPUs (AMD EPYC)."]}}